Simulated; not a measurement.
{"formula": "Ta3VRu4", "space_group": "Pmmm", "property": "magnetic ground state among collinear orders", "method": {"name": "r²SCAN", "program": "dft", "known_error": "On metals of V to Ni other than oxides and halides in our tests, it told rightly whether a magnet has a net moment or is an antiferromagnet in 82 of 96, made strong magnets' net moments 14% too large on average, and gave moments to 13 of 22 that have no magnetic order. Its competing phases and elements may have used any of our builds. Put on one zero, their energies agreed within 0.13 meV per atom in nine of ten, but about one magnetic run in fifty ended in another state."}, "notes": ["The moments are spins alone, and a site's is that within a sphere whose radius is about 0.4 of its atom's shortest bond.", "The values with spin–orbit coupling rest on a further run, with no atom moved and the spins started along c. All the others leave it out.", "Plain r²SCAN's moments in the antiferromagnetic metals that we tested were about right where the measured ones are large, but 1 to 2 μB too high where those are about 2 μB or less. Plain r²SCAN also gives moments, small or large, to many metals that have no magnetic order."], "caution": "Some of these results are doubtful; see the notes after them.", "values": {"magnetic_order": "antiferromagnetic", "kind_of_order_is_decided_in_this_method": true, "net_moment_μB_per_formula_unit": 0.0, "site_moments_μB": {"V": [1.75, -1.75]}, "with_spin_orbit": {"sizes_of_spin_moments_μB": {"V": 1.74}}, "without_it_on_the_same_k_points": {"sizes_of_spin_moments_μB": {"V": 1.74}}, "list_of_orders": [{"order": "parallel spins", "energy_meV_per_magnetic_atom": 0}, {"order": "spins opposed in none of the V–V pairs at 3.24 Å and all at 8.72 Å", "energy_meV_per_magnetic_atom": 3.1}, {"order": "the ground state's order (spins opposed in all of the V–V pairs at 3.24 Å and none at 8.72 Å)", "energy_meV_per_magnetic_atom": 5.0}, {"order": "spins opposed in all of the V–V pairs at 3.24 Å and half at 8.72 Å", "energy_meV_per_magnetic_atom": 6.4}]}, "structure": {"cell": {"a": 3.283, "b": 4.306, "c": 8.673}, "sites": [["Ta", "1a", 0, 0, 0], ["Ta", "2r", 0, 0.5, 0.2642], ["V", "1c", 0, 0, 0.5], ["Ru", "1f", 0.5, 0.5, 0], ["Ru", "1h", 0.5, 0.5, 0.5], ["Ru", "2s", 0.5, 0, 0.2444]], "relaxed_in": "r²SCAN", "starting_structure": "a calculated one from the Alexandria database"}, "ground_state": {"method": "r²SCAN", "program": "dft", "energy_above_hull_meV_per_atom": 61}, "notes_on_the_results": {"notes": ["By their coarse meshes of k-points, the list's energies can be several meV off.", "Spins are opposed in all of the V–V pairs at 3.28 Å and in all at 4.31 Å. The spins form alternating (110) layers, 2.6 Å apart.", "This is the lowest state found from 13 collinear starts. The list's distances and energies, per V, are from rougher runs with fewer k-points, on the structure relaxed from parallel spins. With the two compared states relaxed and with the full k-points, this state lies 11.5 meV per V below parallel spins. The list leaves out further states, from +8.1 up.", "This order ends lower than in the list, after a relaxation that strains the crystal by up to 1.2%."]}}